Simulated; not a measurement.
{"conductor": "TiSi (FeB type)", "space_group": "Pnma", "grain_boundary": "asymmetric 42° boundary (0 0 -1)/(0 2 -3)", "series": ["Asymmetric high-angle grain boundaries in TiSi (FeB type)"], "method_of_the_energies": "Plane-wave PAW DFT in our DFT code, at 0 K, without vibrations or spin–orbit coupling. The periodic cell has 200 atoms, and two boundaries about 16 Å apart, which an inversion makes alike. r²SCAN relaxed its atoms (to 0.015 eV/Å, on a coarser mesh, and without the program's test for saddles) and its third vector. The energies are single points on a mesh of 22 k-points in the whole zone, in a single layer along the normal, with a Gaussian smearing of 0.15 eV extrapolated to none, and with the search for lower electronic states on. Those in PBEsol and RPBE are on r²SCAN's structures, scaled evenly to each method's own bulk volume. The plane waves fade out smoothly around 450 eV in r²SCAN, 450 eV in PBEsol and 450 eV in RPBE. The boundary's energy is the excess over the perfect crystal, strained as each grain is, on the same k-points in the plane, so that much of their error cancels.", "method_of_the_resistance": "Landauer transmission at zero bias between two semi-infinite perfect crystals, from plane-wave PAW DFT in our DFT code, in r²SCAN, PBEsol and LAK (the meta-GGA of Lebeda, Aschebrock and Kümmel), all on one structure. The junction's potential comes from a slab of 318 atoms, with about 15 Å or more of each crystal, k-points that span 38 Å or more, a Gaussian smearing of 0.1 eV and no search for lower electronic states. Each crystal's potential comes from a bulk run of its own. The plane waves fade out smoothly around 360 eV in r²SCAN, 330 eV in PBEsol and 570 eV in LAK. The conductance per area, G, is averaged over the electrons' energies at 300 K, with the atoms at rest, and is summed over 58 inequivalent k-points in r²SCAN, on a fixed mesh of 14×8. With G₁ and G₂ the perfect crystals' ballistic conductances, the specific resistance is 1/G − (1/G₁ + 1/G₂)/2, a formula that takes the arriving electrons' directions to be randomised. 1 fΩ m² is 10⁻¹⁵ Ω m². The junction is one boundary of the periodic cell, cut midway to the next on each side, and not relaxed again. The program's second, refined self-consistent run was left out.", "structure_found_by": "Learned potentials only proposed the structures. 4 independent searches, and one more from their best, made 13,780 trials on the learned PET-MAD-XS, many with annealing, that varied the grains' slide and the boundary's number of atoms, and exchanged unlike atoms, at the crystal's own composition. The learned PET-MAD ranked the best, and another learned potential annealed the lowest again. r²SCAN relaxed 11 candidates, and this is the lowest that ended soundly, as the relaxation's mesh ranked them. No larger repeat was tried, and the search kept the boundary to a layer about 10 Å thick.", "tests": "These tests began from our usual meshes, which have a single layer of k-points along the normal. We tested one randomly drawn high-angle boundary in each of nine conductors, in r²SCAN. Grains about 1.7 times as thick changed the energy by at most 3%. Outside MoSi2, they changed the resistance by 4% in Cu and by under 2% in the rest. In six, 18 Å of each crystal in place of 11, and a finer sum over k-points, each changed the resistance by under 1%. MoSi2's changed by 7% with a longer slab and by 2% with a finer sum. Searches twice as long, from other seeds, changed the energy by at most 1.9% for eight boundaries in elemental metals and eight in compounds, but two of their resistances by 5 and 9%. For one boundary each in CoAl, RhAl, IrAl, NiSi and NiSi2, 22 Å of each crystal in place of 15 changed the resistance by at most 0.4%, though a crystal's potential had strayed by up to 0.5 eV. On 15 ordered grain boundaries in 11 conductors, 25 Å of each crystal in the slab changed the resistance by at most 0.5%. As a second code, SIESTA with TBtrans repeated 21 of our smaller general boundaries and faults in PBEsol, on the same structures and by the same formula. Of those, 9 had guests, and all were drawn at random. Our DFT code's whole resistance differed from SIESTA's by a median 0.9%, and by at most 19%.", "lab_check": "We found no usable measurement of the resistance of a boundary or fault in such a compound. On elemental metals' clean boundaries this method missed its lab check, as in earlier studies, since real polycrystals resisted up to several times as much. These energies haven't been compared with measurements.", "geometry": {"chosen": "At random, from the boundaries with unlike planes on the two sides that fit a small periodic cell, are turned by over 15° and lie over 10° from a symmetric one. It stands for a general boundary, but isn't a draw from a real film's.", "lower grain": {"plane": "(0 0 -1)", "along_x": "[-1 0 0]"}, "upper grain": {"plane": "(0 2 -3)", "along_x": "[-1 0 0]"}, "disorientation_deg": 42, "that_smallest_equivalent_rotation's_axis_from_the_boundary's_normal_deg": 90, "largest_strain_of_either_grain_in_the_plane_percent": 0.85, "r²SCAN_lattice_constants_A": [6.506, 3.631, 4.99]}, "doubts": ["Some of these results are doubtful; see the notes after them."], "energy_J_m2": {"r²SCAN": 1.57, "PBEsol": 1.52, "RPBE": 1.39}, "second_code": {"about": "The energy in J/m², from r²SCAN single points without spin in both programs, on the same structures and the same coarser k-points. VASP's cutoff is 600 eV.", "our DFT code": 1.573, "VASP": 1.572, "difference_percent": -0.1}, "resistance": {"r²SCAN": {"specific_resistance_fOhm_m2": 8.18, "conductance_per_fOhm_m2": 0.08038, "perfect_crystal's_ballistic_conductance_per_fOhm_m2": {"lower grain": 0.229, "upper grain": 0.241}, "percent_of_channels_reflected": {"lower grain": 64.9, "upper grain": 66.7}, "percent_that_must_reflect_for_want_of_a_channel_at_the_same_wavevector_of_this_cell": {"lower grain": 27.0, "upper grain": 31.0}, "change_in_the_resistance_on_every_other_k_point_percent": 4.1}, "PBEsol": {"specific_resistance_fOhm_m2": 7.84, "conductance_per_fOhm_m2": 0.08381, "perfect_crystal's_ballistic_conductance_per_fOhm_m2": {"lower grain": 0.239, "upper grain": 0.25}, "percent_of_channels_reflected": {"lower grain": 64.9, "upper grain": 66.5}, "percent_that_must_reflect_for_want_of_a_channel_at_the_same_wavevector_of_this_cell": {"lower grain": 27.0, "upper grain": 30.0}, "change_in_the_resistance_on_every_other_k_point_percent": 5.8}, "LAK": {"specific_resistance_fOhm_m2": 8.59, "conductance_per_fOhm_m2": 0.07735, "perfect_crystal's_ballistic_conductance_per_fOhm_m2": {"lower grain": 0.225, "upper grain": 0.236}, "percent_of_channels_reflected": {"lower grain": 65.6, "upper grain": 67.3}, "percent_that_must_reflect_for_want_of_a_channel_at_the_same_wavevector_of_this_cell": {"lower grain": 33.0, "upper grain": 36.0}, "change_in_the_resistance_on_every_other_k_point_percent": 3.1}}, "its_range_across_methods_as_percent_of_their_mean": 9.1, "resistivity_that_one_such_boundary_across_a_line_every_10_nm_would_add_uOhm_cm": {"r²SCAN": 81.8, "PBEsol": 78.4, "LAK": 85.9}, "resistance_over_that_of_a_wall_that_scatters_every_electron_at_random": {"r²SCAN": 1.9, "PBEsol": 1.9, "LAK": 2.0}, "copper_by_the_same_methods": {"of": "the mean of six asymmetric high-angle grain boundaries", "specific_resistance_fOhm_m2": {"r²SCAN": 0.185, "PBEsol": 0.184, "LAK": 0.19}, "this_one's_over_that": {"r²SCAN": 44, "PBEsol": 43, "LAK": 45}}, "another_form_of_this_boundary": {"about": "In r²SCAN, the next form, as the relaxation's mesh ranked them.", "energy_J_m2": 1.59, "specific_resistance_fOhm_m2": 8.25}, "the_boundary": {"about": "In r²SCAN, against the perfect crystal with as many atoms. An atom is disturbed if its dozen or so nearest neighbours lie, as a root mean square, over 0.24 Å from their places on either side, where one of the wrong element counts as missing.", "repeat's_area_A2": 95.3, "excess_volume_A3_per_A2": 0.07, "disturbed_atoms_per_nm2": 46.2, "thickness_of_their_layer_A": 8.2, "change_in_pairs_within_2.97_A_per_nm2": {"Si–Si": -1.0, "Si–Ti": -9.4, "Ti–Ti": 10.5}, "shortest_distances_A": {"Si–Si": {"here": 2.3, "in_the_bulk": 2.39}, "Si–Ti": {"here": 2.4, "in_the_bulk": 2.56}, "Ti–Ti": {"here": 2.72, "in_the_bulk": 3.19}}, "roomiest_hole's_distance_to_its_atoms_A": {"here": 2.13, "in_the_bulk": 2.04}}, "structure": {"repeat_in_the_plane_A": [[6.5063, 0.0, 0.0], [0.0, 14.6496, 0.0]], "lower_crystal": {"fills_the_heights_below_A": 0.0, "vectors_A": [[0.0, 3.6624, 0.0], [-6.5063, 0.0, 0.0], [0.0, 0.0, 4.9791]], "atoms_A": [["Ti", 5.358, 6.409, 0.643], ["Ti", 7.654, 8.24, -0.643], ["Ti", 4.401, 8.24, -1.847], ["Ti", 8.611, 6.409, 1.847], ["Si", 6.223, 6.409, -1.769], ["Si", 6.79, 8.24, 1.769], ["Si", 3.537, 8.24, 0.721], ["Si", 9.476, 6.409, -0.721]]}, "atoms_between_A": [["Ti", 5.364, 6.423, 0.626], ["Ti", 5.381, 2.734, 0.63], ["Ti", 5.36, 13.728, 0.656], ["Ti", 5.333, 10.08, 0.673], ["Si", 3.539, 0.913, 0.711], ["Si", 3.519, 11.891, 0.713], ["Si", 3.528, 8.247, 0.726], ["Si", 3.56, 4.585, 0.748], ["Si", 0.3, 4.564, 1.737], ["Si", 0.318, 0.904, 1.77], ["Si", 0.254, 8.273, 1.773], ["Si", 0.272, 11.892, 1.807], ["Ti", 2.071, 6.433, 1.817], ["Ti", 2.1, 13.715, 1.827], ["Ti", 2.087, 10.058, 1.868], ["Ti", 2.155, 2.744, 1.88], ["Ti", 4.441, 0.91, 3.07], ["Si", 6.227, 6.429, 3.128], ["Ti", 4.368, 11.864, 3.138], ["Ti", 4.351, 8.263, 3.146], ["Si", 6.26, 2.734, 3.195], ["Ti", 4.449, 4.651, 3.212], ["Si", 6.224, 13.723, 3.245], ["Si", 6.164, 10.085, 3.272], ["Si", 2.968, 13.686, 4.195], ["Si", 2.855, 6.458, 4.225], ["Ti", 1.262, 4.518, 4.242], ["Si", 2.89, 10.042, 4.321], ["Ti", 1.211, 0.914, 4.354], ["Si", 3.136, 2.814, 4.356], ["Ti", 0.976, 8.27, 4.388], ["Ti", 1.066, 11.878, 4.457], ["Si", 5.862, 5.613, 5.473], ["Si", 3.719, 0.828, 5.516], ["Ti", 5.556, 2.907, 5.647], ["Si", 3.503, 11.877, 5.665], ["Ti", 5.367, 13.61, 5.688], ["Ti", 5.222, 10.053, 5.724], ["Si", 3.443, 8.134, 5.74], ["Ti", 3.474, 4.923, 6.152], ["Ti", 1.491, 6.793, 6.616], ["Ti", 1.999, 13.645, 6.659], ["Ti", 2.322, 2.314, 6.782], ["Si", 0.104, 0.886, 6.82], ["Si", 0.984, 4.352, 6.848], ["Si", 5.72, 7.818, 6.868], ["Ti", 2.173, 10.089, 6.966], ["Si", 0.107, 11.842, 7.07], ["Si", 4.351, 3.278, 7.848], ["Si", 3.98, 0.186, 7.879], ["Ti", 5.629, 5.569, 8.089], ["Ti", 4.27, 12.188, 8.121], ["Ti", 3.497, 7.657, 8.318], ["Si", 4.86, 9.762, 8.412], ["Si", 1.689, 0.653, 8.498], ["Si", 1.896, 11.936, 8.616], ["Ti", 0.193, 2.707, 8.774], ["Ti", 2.489, 4.781, 8.943], ["Ti", 6.05, 14.048, 9.055], ["Si", 1.039, 6.789, 9.225], ["Si", 1.498, 9.043, 9.295], ["Ti", 3.436, 1.885, 9.767], ["Ti", 0.015, 11.095, 9.865], ["Si", 4.871, 3.898, 10.044], ["Si", 4.269, 6.151, 10.165], ["Ti", 2.532, 13.622, 10.211], ["Ti", 5.699, 8.237, 10.435], ["Ti", 3.356, 10.428, 10.513], ["Si", 0.971, 0.934, 10.66], ["Si", 1.598, 3.238, 10.809], ["Si", 4.799, 12.539, 10.907], ["Ti", 0.177, 5.294, 11.156], ["Si", 4.436, 0.193, 11.32], ["Ti", 2.438, 7.425, 11.338], ["Si", 1.039, 9.515, 11.691], ["Ti", 5.733, 2.328, 11.824], ["Si", 1.604, 11.814, 11.855], ["Ti", 3.441, 4.459, 12.085], ["Ti", 0.167, 13.868, 12.32], ["Si", 4.854, 6.558, 12.42], ["Si", 4.261, 8.859, 12.462], ["Ti", 2.509, 1.457, 12.646], ["Ti", 5.702, 10.932, 12.841], ["Si", 1.057, 3.551, 13.086], ["Ti", 3.442, 13.093, 13.146], ["Si", 1.615, 5.854, 13.198], ["Ti", 0.18, 7.929, 13.529], ["Si", 4.869, 0.529, 13.637], ["Ti", 2.46, 10.093, 13.779], ["Si", 4.299, 2.837, 13.856], ["Si", 1.046, 12.173, 14.173], ["Ti", 5.716, 4.936, 14.217], ["Si", 1.615, 14.478, 14.382], ["Ti", 3.44, 7.104, 14.467], ["Si", 4.858, 9.194, 14.78], ["Ti", 0.177, 1.922, 14.83], ["Si", 4.29, 11.491, 14.933], ["Ti", 2.48, 4.118, 15.127], ["Ti", 5.742, 13.563, 15.374], ["Si", 1.039, 6.193, 15.483]], "upper_crystal": {"fills_the_heights_above_A": 15.538, "vectors_A": [[-6.5063, 0.0, 0.0], [0.0, -14.6496, 0.0], [0.0, -5.9975, 1.2297]], "atoms_A": [["Ti", 6.687, 4.578, 17.243], ["Ti", 8.978, 6.759, 17.522], ["Ti", 5.725, 7.577, 16.629], ["Ti", 9.94, 3.76, 18.137], ["Si", 7.547, 6.19, 15.457], ["Si", 8.119, 5.147, 19.309], ["Si", 4.866, 5.846, 18.531], ["Si", 10.8, 5.491, 16.234]]}}, "notes_on_the_results": {"doubts": ["This conductor has so few channels that over a quarter find none across the boundary at the same wavevector of this repeat. A boundary with no short repeat may resist quite differently.", "In r²SCAN and PBEsol: a crystal's potential in the slab strays from its bulk's by over 0.15 eV somewhere, so the slab may be too short."]}, "run_times": ["r²SCAN relaxation of the bulk, in our DFT code (8 atoms): 14 s on one H100.", "r²SCAN relaxation of the two strained crystals, in our DFT code (8 atoms): 28 s on one H100.", "search for the boundary's low forms, on the learned potentials PET-MAD-XS and PET-MAD, 5 runs: 5,450 to 5,485 s each on 32 vCPUs (AMD EPYC, Intel Xeon).", "anneals by molecular dynamics, and relaxations with a learned potential, and not DFT (200 atoms): 795 s on one shared H100.", "r²SCAN relaxation of a form of the boundary, in our DFT code, 11 runs (200 atoms): 12 to 20 s each on one H100.", "r²SCAN single points of the grains' perfect crystals, in our DFT code, 2 runs (8 atoms): 7 to 25 s each on one H100.", "r²SCAN single point of the bicrystal, in our DFT code, 2 runs (200 atoms): 46 to 50 s each on one H100.", "PBEsol relaxation of the bulk, in our DFT code (8 atoms): 16 s on one H100.", "PBEsol single point of the bicrystal, in our DFT code (200 atoms): 22 s on one H100.", "PBEsol single points of the grains' perfect crystals, in our DFT code (8 atoms): 15 s on one H100.", "RPBE relaxation of the bulk, in our DFT code (8 atoms): 15 s on one H100.", "RPBE single point of the bicrystal, in our DFT code (200 atoms): 26 s on one H100.", "RPBE single points of the grains' perfect crystals, in our DFT code (8 atoms): 19 s on one H100.", "r²SCAN transmission in our DFT code, 2 runs (318 atoms): 114 to 133 s each on one H100.", "PBEsol transmission in our DFT code (318 atoms): 116 s on one H100.", "LAK transmission in our DFT code (318 atoms): 207 s on one H100."]}